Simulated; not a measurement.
{"formula": "MoCr2Si", "space_group": "Ama2", "property": "electric field gradients and quadrupole couplings", "method": {"name": "r²SCAN", "program": "dft", "known_error": "In our tests on 74 crystals, none a known magnet or with a U, 83 quadrupole couplings lay typically 10% from the measured ones, but small ones can be far off, and in four salts with nearly degenerate d orbitals Fe's Mössbauer splittings were mostly 1.6 to 3 times too large."}, "notes": ["The gradients are for atoms at rest. Vzz is the tensor's principal value of largest size. A coupling is the size of eQVzz/h, for the isotope's tabulated quadrupole moment Q (Stone, IAEA, INDC(NDS)-0833, 2021). A site's number counts its element's sites in the structure's order.", "The gradients are those of the magnetic state, whose order, uneven filling of the orbitals or slight distortion can give a site a gradient or an asymmetry that the structure's symmetry forbids. Where it makes a site's atoms differ, the largest is given. An NQR line leaves out the hyperfine field of that order, which would split it.", "The remaining notes are on the crystal's structure and ground state.", "r²SCAN puts the magnetic metals Cr, Fe and Co too low in energy beside many of their compounds, so one that has been made can seem unstable, most of all where that element is among its competing phases.", "r²SCAN can give a metal moments that are too large, or that the real one lacks, and can choose the wrong order."], "caution": "Some of these results are doubtful; see the notes after them.", "values": {"sites": {"Mo": {"Vzz_1e21_V_per_m2": 5.9, "asymmetry": 0.58, "isotope": "95Mo", "quadrupole_coupling_size_MHz": 3.14, "highest_NQR_line_MHz": 0.889}, "Cr1": {"Vzz_1e21_V_per_m2": 0.91, "asymmetry": 0.18, "Vzz_axis": "along a (towards a neighbouring Cr)", "isotope": "53Cr", "quadrupole_coupling_size_MHz": 3.3, "highest_NQR_line_MHz": 1.66}, "Cr2": {"Vzz_1e21_V_per_m2": 1.01, "asymmetry": 0.78, "Vzz_axis": "at 83° to its shortest bond (to Mo)", "isotope": "53Cr", "quadrupole_coupling_size_MHz": 3.68, "highest_NQR_line_MHz": 2.02}, "Si": {"Vzz_1e21_V_per_m2": 1.09, "asymmetry": 0.44}}}, "structure": {"cell": {"a": 4.635, "b": 6.623, "c": 6.627}, "sites": [["Mo", "4b", 0.25, 0.1257, 0], ["Cr", "4a", 0, 0, 0.3732], ["Cr", "4b", 0.25, 0.3722, 0.2474], ["Si", "4b", 0.25, 0.2413, 0.624]], "relaxed_in": "r²SCAN", "starting_structure": "a calculated one from the Open Quantum Materials Database"}, "ground_state": {"method": "r²SCAN", "program": "dft", "energy_above_hull_meV_per_atom": 64, "magnetic_order": "antiferromagnetic"}, "notes_on_the_results": {"notes": ["By Löwdin's projections, Cr1's d orbitals hold 5.17 electrons, and dxy + dx²−y² − (dxz + dyz)/2 − dz² is −0.01, with z along the axis of Vzz; Cr2's d orbitals hold 5.31 electrons, and dxy + dx²−y² − (dxz + dyz)/2 − dz² is +0.04, with z along the axis of Vzz. These counts move charge from anions to cations, so they compare only between sites with like neighbours, and to about 0.03 electron. A positive imbalance makes Vzz more positive, but uneven p orbitals, which aren't counted, often outweigh it.", "At Mo and Si, a coarser mesh of k-points may change the gradient by up to a quarter, or by 0.04 × 10²¹ V/m² where it is small."]}, "run_times": {"this_property": ["r²SCAN single point with electric field gradients, 2 runs (16 atoms, spin-polarised): 69 s (432 k-points) and 99 s (882 k-points) on 16 vCPUs.", "r²SCAN single point (16 atoms, 432 k-points, spin-polarised): 64 s on 16 vCPUs (AMD EPYC).", "Together these used 62 vCPU-minutes."]}}